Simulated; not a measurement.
{"material": "amorphous Al₄₂Zr₂₆Si₂₅Ti₇ oxide", "family": "optical oxide films and glasses", "design": {"base": "Al", "second": "Si", "second_percent": 25, "third": "Ti", "third_percent": 7, "fourth": "Zr", "fourth_percent": 26}, "nominal_atomic_percent": {"Al": 15.05, "O": 64.16, "Si": 8.96, "Ti": 2.51, "Zr": 9.32}, "method": "One cell of this glass, which learned potentials quenched from the melt and DFT then relaxed. One cell's values scatter about the glass's. Springs kept the hot anions from pairing. So fast a quench leaves more disorder than a real glass has, and the composition may really crystallise or unmix. VASP then calculated the cells in r²SCAN+rVV10 at one k-point, without spin. A cell counts as relaxed if no force is over 0.15 eV/Å. A learned potential proposes how the ions follow a strain or a field, and directions in which it slides are pinned. That can leave one cell's modulus a fifth too high. The moduli are Voigt's averages, an upper bound. Neighbours are counted within 1.32 times the cation's usual distance to its three nearest anions, and their means are over the cations. The mean bond length averages each kind of bond's median. The formation energy is from the elements' crystals and molecules, whose runs had their own cutoff and k-meshes, with no correction. The electrons' responses are plain r²SCAN's. The spectrum is of independent electrons on a finer mesh, with the empty bands raised by HSE06's shift. Tauc's line is fitted where α is 30,000 to 200,000 per cm, and no gap is given where it ends well below the cells' lowest transitions. The index is at 633 nm, from ε∞ in a finite field, with that spectrum's dispersion.", "check_against_measurements": {"summary": "Against measurements on dense films and bulk glasses of oxides and oxynitrides, this method's mean error, and its root-mean-square error in a change, were: density 1% low and 5% (45 cases); Young's modulus 18% low and 21% (29 cases); index 1% high and 3% (34 cases); dielectric constant κ 3% low and 37% (76 cases); Tauc gap 13% low and 23% (31 cases, and 1 with no value). Over amorphous materials of all sorts, they were 1% high and 2% for 50 bond lengths, and 1% high and 13% for 53 coordination numbers. No formation energy or thermal conductivity was compared.", "properties": {"density": {"bar": "met", "least_change_taken_as_resolved": "12%"}, "Young's modulus": {"bar": "missed, with an error in a change of 21% (23% among films), against a bar of 11% and 64% for predicting no change", "least_change_taken_as_resolved": "26%"}, "refractive index": {"bar": "missed, with an error in a change of 4.1% among films, against a bar of 3.5% and 19% for predicting no change", "least_change_taken_as_resolved": "7%"}, "dielectric constant κ": {"bar": "missed, with an error in a change of 37% (45% among films), against a bar of 15% and 90% for predicting no change", "least_change_taken_as_resolved": "57%"}, "Tauc gap": {"bar": "missed, with an error in a change of 23%, against a bar of 9% and 39% for predicting no change", "least_change_taken_as_resolved": "26%"}, "mean bond length": {"bar": "missed, with an error in a change of 2.7% among films, against a bar of 2% and 22% for predicting no change", "least_change_taken_as_resolved": "4%"}, "mean coordination number": {"bar": "missed, with an error in a change of 13% (15% among films), against a bar of 10% and 69% for predicting no change", "least_change_taken_as_resolved": "17%"}}}, "atoms_in_the_cell": {"Al": 14, "O": 63, "Si": 9, "Ti": 3, "Zr": 9}, "density_g_per_cm3": 3.543, "youngs_modulus_gpa": 110.657, "mean_coordination": 4.971, "mean_bond_length_angstrom": 1.889, "formation_energy_ev_per_atom": -3.236, "static_dielectric_constant": 9.697, "refractive_index": 1.798, "tauc_gap_ev": 4.286, "bulk_modulus_gpa": 85.989, "shear_modulus_gpa": 43.04, "electronic_dielectric_constant": 3.153, "hse06_gap_between_levels_at_gamma_ev": 4.466, "failures": [], "structure_from_the_learned_potential": {"cubic_cell_side_angstrom": 10.694, "positions_angstrom": {"Al": [[5.49, 8.3, 1.093], [7.188, 0.544, 1.958], [3.174, 8.842, 10.267], [10.204, 5.713, 8.912], [1.202, 2.245, 6.025], [1.856, 3.762, 1.781], [3.661, 3.307, 3.86], [6.439, 3.682, 2.051], [2.843, 8.98, 2.857], [1.471, 10.008, 7.691], [1.36, 0.347, 2.142], [8.36, 7.877, 10.174], [3.656, 8.005, 7.295], [6.359, 6.097, 10.484]], "O": [[6.163, 0.631, 0.333], [2.468, 10.098, 9.166], [0.84, 6.324, 5.525], [4.752, 6.607, 0.583], [4.378, 9.439, 4.071], [7.115, 5.073, 1.066], [5.333, 2.769, 7.095], [5.194, 9.111, 10.11], [10.369, 7.073, 7.855], [3.28, 4.062, 8.663], [1.218, 2.798, 0.447], [7.242, 3.187, 9.25], [2.544, 4.73, 3.548], [8.673, 0.827, 0.925], [3.727, 8.82, 1.334], [5.113, 4.431, 3.174], [8.235, 3.552, 2.668], [0.023, 6.906, 1.822], [1.705, 7.776, 10.626], [1.289, 2.345, 8.44], [4.199, 9.643, 6.863], [2.845, 0.598, 1.108], [7.111, 6.983, 8.95], [1.094, 9.259, 1.976], [7.064, 8.672, 4.514], [4.796, 2.164, 4.651], [7.821, 9.638, 9.688], [0.097, 1.546, 2.599], [1.949, 0.559, 6.53], [5.022, 6.976, 6.952], [2.692, 5.168, 1.022], [7.404, 2.679, 5.381], [2.452, 2.241, 4.75], [6.749, 8.875, 7.207], [6.039, 1.905, 2.348], [1.847, 8.381, 6.89], [5.903, 0.459, 5.861], [1.563, 3.906, 6.559], [9.24, 6.139, 3.643], [2.269, 10.515, 3.634], [8.112, 0.549, 3.479], [10.551, 10.093, 8.356], [7.585, 6.509, 6.398], [10.306, 2.009, 5.464], [2.536, 7.28, 3.307], [10.095, 8.425, 5.643], [0.374, 0.441, 0.213], [0.256, 4.382, 2.4], [9.856, 8.765, 0.1], [9.351, 1.65, 9.249], [1.221, 5.17, 9.044], [6.251, 9.661, 2.199], [4.053, 1.777, 9.892], [5.952, 0.321, 8.429], [5.422, 7.435, 2.88], [3.262, 2.697, 2.244], [5.263, 5.228, 9.353], [3.451, 7.572, 8.962], [9.338, 3.6, 0.197], [7.1, 7.587, 0.662], [9.28, 6.263, 10.338], [5.238, 3.406, 0.59], [9.515, 4.23, 8.337]], "Si": [[6.294, 10.275, 9.829], [5.815, 8.868, 3.564], [1.736, 3.876, 8.131], [0.478, 8.169, 0.903], [8.828, 3.196, 9.333], [5.984, 2.143, 5.779], [0.429, 7.516, 6.521], [6.558, 7.237, 7.411], [5.755, 10.123, 7.093]], "Ti": [[9.595, 10.589, 9.77], [4.563, 1.783, 1.104], [10.094, 1.971, 0.96]], "Zr": [[5.291, 3.225, 9.05], [3.459, 0.483, 5.111], [9.133, 5.231, 1.601], [3.264, 5.766, 9.859], [8.515, 7.435, 4.957], [4.01, 5.979, 2.476], [8.902, 2.154, 4.131], [2.102, 1.32, 9.995], [0.867, 6.015, 3.575]]}}, "structure_relaxed_by_dft": {"cubic_cell_side_angstrom": 10.685, "positions_angstrom": {"Al": [[5.488, 8.291, 1.093], [7.189, 0.548, 1.947], [3.196, 8.828, 10.25], [10.191, 5.715, 8.894], [1.209, 2.234, 6.017], [1.857, 3.762, 1.794], [3.66, 3.304, 3.862], [6.441, 3.665, 2.056], [2.833, 8.98, 2.846], [1.485, 10.013, 7.696], [1.31, 0.332, 2.15], [8.35, 7.872, 10.156], [3.656, 7.992, 7.263], [6.354, 6.085, 10.481]], "O": [[6.166, 0.651, 0.321], [2.485, 10.09, 9.168], [0.815, 6.339, 5.52], [4.744, 6.604, 0.585], [4.373, 9.453, 4.045], [7.111, 5.071, 1.087], [5.352, 2.76, 7.095], [5.193, 9.106, 10.105], [10.36, 7.091, 7.861], [3.279, 4.063, 8.658], [1.196, 2.786, 0.482], [7.235, 3.197, 9.257], [2.549, 4.729, 3.55], [8.666, 0.836, 0.905], [3.725, 8.81, 1.328], [5.119, 4.424, 3.179], [8.265, 3.486, 2.605], [0.039, 6.869, 1.792], [1.726, 7.756, 10.606], [1.279, 2.348, 8.476], [4.203, 9.632, 6.837], [2.818, 0.59, 1.138], [7.101, 6.976, 8.939], [1.086, 9.231, 1.97], [7.049, 8.674, 4.536], [4.78, 2.16, 4.656], [7.818, 9.635, 9.685], [0.066, 1.545, 2.64], [1.962, 0.572, 6.537], [5.021, 6.961, 6.908], [2.687, 5.163, 1.031], [7.389, 2.714, 5.315], [2.437, 2.235, 4.726], [6.749, 8.861, 7.199], [6.023, 1.889, 2.359], [1.845, 8.39, 6.882], [5.933, 0.465, 5.845], [1.555, 3.896, 6.558], [9.235, 6.132, 3.613], [2.228, 10.493, 3.646], [8.115, 0.526, 3.468], [10.576, 10.102, 8.394], [7.602, 6.492, 6.389], [10.294, 1.972, 5.498], [2.537, 7.276, 3.304], [10.071, 8.458, 5.649], [0.355, 0.45, 0.279], [0.252, 4.357, 2.416], [9.853, 8.75, 0.095], [9.331, 1.643, 9.217], [1.214, 5.169, 9.043], [6.26, 9.654, 2.187], [4.025, 1.779, 9.911], [5.937, 0.321, 8.412], [5.425, 7.435, 2.879], [3.265, 2.709, 2.238], [5.255, 5.221, 9.355], [3.47, 7.566, 8.934], [9.349, 3.613, 0.165], [7.095, 7.577, 0.659], [9.265, 6.258, 10.316], [5.245, 3.398, 0.603], [9.501, 4.238, 8.3]], "Si": [[6.288, 10.274, 9.815], [5.818, 8.873, 3.56], [1.731, 3.87, 8.133], [0.488, 8.143, 0.884], [8.824, 3.194, 9.3], [5.991, 2.15, 5.762], [0.416, 7.538, 6.52], [6.556, 7.218, 7.394], [5.762, 10.116, 7.069]], "Ti": [[9.585, 10.593, 9.791], [4.551, 1.78, 1.11], [10.064, 2.018, 1.008]], "Zr": [[5.278, 3.221, 9.048], [3.457, 0.483, 5.098], [9.127, 5.237, 1.58], [3.248, 5.771, 9.857], [8.514, 7.428, 4.938], [4.014, 5.972, 2.485], [8.925, 2.123, 4.13], [2.076, 1.299, 10.013], [0.864, 6.009, 3.569]]}}, "run_times": ["melt and quench on the learned potential PET-MAD-S 1.6 (with VASP's single points, to correct its pressure), 6 runs (98 to 103 atoms): 6,361 to 7,024 s each on 4 vCPUs (AMD EPYC).", "r²SCAN+rVV10 relaxation in VASP, 6 runs (98 to 103 atoms): 267 to 3,038 s each on 16 vCPUs (AMD EPYC).", "r²SCAN response to a field in VASP, 4 runs (98 to 103 atoms): 828 to 1,948 s each on 16 vCPUs (AMD EPYC, Intel Xeon).", "r²SCAN+rVV10 force constants in VASP, 4 runs (98 to 103 atoms): 411 to 2,367 s each on 16 vCPUs (AMD EPYC).", "r²SCAN+rVV10 elastic constants in VASP, 6 runs (98 to 103 atoms): 766 to 1,443 s each on 16 vCPUs (AMD EPYC).", "HSE06 levels in VASP, 4 runs (98 to 103 atoms): 190 to 411 s each on 16 vCPUs (AMD EPYC).", "r²SCAN optical spectrum in VASP, 4 runs (98 to 103 atoms): 601 to 1,019 s each on 16 vCPUs (AMD EPYC)."]}